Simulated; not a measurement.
{"fragment": "cyclo[CCH(O)CH2CH2CCHCH2CH]", "formula": "C8H9O", "face": "Rh(111)", "about": "Part of a network of reactions for the thermal atomic layer deposition of Rh on itself. The slab was cut from the crystal at rev-vdW-DF2's lattice (a = 3.811 Å), and is 6.6 Å thick, with its lowest 50% of atoms held. In rev-vdW-DF2's tests of this slab with Cl, CO and an adatom, a finer k-mesh than the energies' moved an energy of adsorption by up to 0.01 eV (0.6%), a wider cell (where the site was the same) by 0.04 eV (2.1%), and more held layers by 0.06 eV (3.0%), where the percentages are of those energies' mean size. The clean slab has no moment in rev-vdW-DF2, but r²SCAN+rVV10 has a magnetic state that is 3 meV an atom lower, which isn't used.", "method": "Plane-wave PAW DFT. rev-vdW-DF2 made the structures and vibrations, from starts that learned potentials proposed, and r²SCAN+rVV10, optB88-vdW and RPBE are single points on those structures. optB88-vdW is close kin to rev-vdW-DF2, so their agreement shows little, and RPBE has no dispersion, so it binds large fragments too weakly. A star marks what is adsorbed. Each fragment is alone in its cell on a clean face, where a film that grows is crowded and rough. Energies are electronic, with no zero-point energy unless they say so. The slab is Rh64, with its lowest 32 atoms held, in a cell of 1.01 nm² by 25 Å, with a dipole correction. Its k-mesh is 2×2 shifted for structures and 3×3 shifted for energies, which are extrapolated from a Gaussian smearing of 0.2 eV. Each energy had a search for lower electronic states. rev-vdW-DF2's also tested for a magnet, and the other methods have spin only where it found one. Free molecules and solids were relaxed in rev-vdW-DF2 too, in cells and meshes of their own, and each method has one cutoff for them and the slab. Atoms count as bonded within 1.22 times the sum of their covalent radii plus 0.1 Å, and hollows of different stacking aren't told apart. Wavenumbers are with the slab held still, so by the reduced mass the stretch of a bond to one of its atoms is too low, by up to about half where that atom is much the lighter.", "search": "The learned potential PET-MAD relaxed 112 starts, which were made by docking it at random sites. It then tried 96 changes to the lowest. Another learned potential relaxed 144 more starts. DFT relaxed 2 of the proposed structures.", "known_errors": ["Against 9 binding energies of H, O and small molecules on Ru, Rh and Ir, derived from measurements, the mean absolute error was 0.33 eV (29% of the mean size) in rev-vdW-DF2, 0.49 (43%) in r²SCAN+rVV10, 0.33 (29%) in optB88-vdW and 0.29 (25%) in RPBE. In rev-vdW-DF2, all of them were too strong. RPBE's error is mostly that of NH₃ and two alkanes, which it binds too weakly or not at all. In rev-vdW-DF2, 7 differences between them of over 0.2 eV (0.61 on average) were 25% off, and 100% had the right sign. So rev-vdW-DF2 missed our pass mark (0.2 eV and 25%, with differences under 50% off and 85% right in sign). Trends between faces are barely tested. No measured case had a halogen, a precursor or a large ligand, or was on Mo or a compound.", "A random 75 early fragments were searched again, about three times as hard and from another seed. In rev-vdW-DF2 that found a state over 0.1 eV lower (3% of a mean formation energy) in 6 of them, by at most 0.8 eV. The larger ones among them had had about 50 to 65 starts on PET-MAD, where later ones have 112."], "first_starts_that_became_something_else_on_PET-MAD": {"cyclo[C(O)CCHCH2CHCCH2CH2]* + H*": 20, "[O][CH]1[CH2][CH2][C]2[CH][CH2][CH][C]21*": 11, "[C]1[CH][CH2][CH][C]2[O][CH]2[CH2][CH2]1*": 4, "cyclo[CCCH2CH2CH(O)CCHCH2]* + H*": 4, "others": 14}, "formation_energy_eV": {"reaction": "H2O(g) + 8 CH4(g) → cyclo[CCH(O)CH2CH2CCHCH2CH]* + 12.5 H2(g)", "rev-vdW-DF2": 7.22, "r²SCAN+rVV10": 7.99, "optB88-vdW": 7.28, "RPBE": 10.74, "range": "3.52 eV, 42% of their mean size (0.77 eV without RPBE)", "signs": "agree"}, "in_rev-vdW-DF2": {"bonded": "O to 1 Rh; C to 2 Rh (×2); C to 1 Rh (×2)", "bonds_to_the_slab_Å": {"O1–Rh(s)": [1.96], "C4–Rh(s)": [2.05, 2.07], "C5–Rh(s)": [2.12], "C10–Rh(s)": [2.11], "C12–Rh(s)": [2.05, 2.07]}, "own_bonds_Å": {"O1–C2": 1.41, "C2–C4": 1.52, "C4–C5": 1.47, "C5–C7": 1.53, "C7–C10": 1.53, "C10–C12": 1.48, "C12–C13": 1.52, "C2–C16": 1.55, "C13–C16": 1.54}, "bader_charge_e": -0.71, "bader_charges_e": {"O1": -0.92, "C2": 0.53, "C4": -0.21, "C5": -0.08, "C7": 0.04, "C10": -0.08, "C12": -0.19, "C13": 0.04, "C16": 0.04}, "work_function_eV": {"clean": 5.43, "with_it": 4.49}, "d_band_centre_of_the_bonded_atoms_when_clean_eV": -1.77, "largest_move_of_a_slab_atom_Å": 0.12, "wavenumbers_cm-1": "110 132 168 193 242 290 305 350 363 397 428 438 474 534 556 637 640 684 788 793 817 833 867 893 913 929 961 984 1002 1030 1085 1105 1109 1131 1157 1180 1209 1234 1258 1263 1296 1303 1387 1394 1430 2753 2809 2826 2909 2919 2930 2942 2953 2996", "poses_and_their_eV_above_it_on_the_structures_mesh": [["O to 1 Rh; C to 2 Rh (×2); C to 1 Rh (×2)", 0.0], ["O to 2 Rh; C to 3 Rh; C to 1 Rh (×2); C to 2 Rh", 0.44]], "structure_Å": "O1 0.00 0.00 2.03; C2 1.06 -0.70 2.64; H3 1.59 0.00 3.32; C4 2.09 -1.24 1.66; C5 3.28 -2.01 2.06; H6 4.05 -1.41 2.57; C7 3.09 -3.38 2.71; H8 4.05 -3.93 2.72; H9 2.83 -3.25 3.79; C10 2.02 -4.23 2.04; H11 1.89 -5.21 2.55; C12 0.74 -3.58 1.68; C13 -0.18 -2.98 2.73; H14 -1.12 -2.61 2.25; H15 -0.49 -3.77 3.43; C16 0.45 -1.82 3.52; H17 -0.33 -1.35 4.14; H18 1.22 -2.19 4.21; Rh(s) -0.11 0.03 0.07; Rh(s) 1.23 -2.32 0.12; Rh(s) 2.60 -0.01 0.10; Rh(s) 3.99 -2.33 0.08; Rh(s) 2.62 -4.68 0.07; Rh(s) -0.09 -4.63 0.12"}, "run_times": ["a search for a fragment's poses with the learned potential PET-MAD (82 atoms): 461 s on 16 vCPUs (Intel Xeon).", "relaxations with a learned potential, and not DFT (82 atoms): 23 s on one shared H100.", "rev-vdW-DF2 relaxation of a slab, 3 runs (64 to 82 atoms): 27 to 206 s each on 16 vCPUs (AMD EPYC, Intel Xeon).", "rev-vdW-DF2 single point on a slab, with a search for lower electronic states, 3 runs (64 to 82 atoms): 18 to 323 s each on 16 vCPUs (AMD EPYC).", "r²SCAN+rVV10 single point on a slab, with a search for lower electronic states, 2 runs (64 to 82 atoms): 101 to 196 s each on 16 vCPUs (AMD EPYC, Intel Xeon).", "optB88-vdW single point on a slab, with a search for lower electronic states, 2 runs (64 to 82 atoms): 40 to 202 s each on 16 vCPUs (AMD EPYC, Intel Xeon).", "RPBE single point on a slab, with a search for lower electronic states, 2 runs (64 to 82 atoms): 29 to 95 s each on 16 vCPUs (AMD EPYC, Intel Xeon).", "rev-vdW-DF2 force constants of an adsorbate by finite differences in the DFT code, 3 runs (82 atoms): 499 to 882 s each on 16 vCPUs (AMD EPYC, Intel Xeon)."]}